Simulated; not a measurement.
{"formula": "Co3Rh4", "space_group": "I4/mmm", "property": "plasma frequency and Fermi velocity", "method": {"name": "r²SCAN", "program": "The DFT code and BoltzTraP2 26.3.1", "known_error": "In our tests on 28 metals, its plasma frequencies missed the measured ones by 13% in the median and were mostly too high, most of all in the magnets Fe and FeSn, at 1.7 and 2.6 times the measured."}, "notes": ["BoltzTraP2 interpolated the bands from 1419 irreducible k-points. The sums over the Fermi surface are at 300 K, without spin–orbit coupling. The plasma frequency is Drude's, unscreened. All electrons are taken to have one mean free path λ, which isn't calculated. Correlations that make electrons heavier are left out.", "These are the figures of the magnetic order that is given, and can change much with that order.", "The remaining notes are on the crystal's structure and ground state.", "r²SCAN puts the magnetic metals Cr, Fe and Co too low in energy beside many of their compounds, so one that has been made can seem unstable, most of all where that element is among its competing phases.", "r²SCAN can give a metal moments that are too large, or that the real one lacks, and can choose the wrong order."], "caution": "The crystal's structure or ground state is in some doubt; see the notes after the results.", "structure": {"cell": {"a": 2.718, "c": 24.344}, "sites": [["Co", "2a", 0, 0, 0], ["Co", "4e", 0, 0, 0.2792], ["Rh", "4e", 0, 0, 0.151], ["Rh", "4e", 0, 0, 0.4296]], "relaxed_in": "r²SCAN", "starting_structure": "a calculated one from the Alexandria database"}, "values": {"plasma_frequency_eV": 6.44, "rms_fermi_velocity_1e5_m_per_s": 4.61, "resistivity_times_mean_free_path_1e-16_ohm_m2": 6.31, "lowest_plasma_frequency_eV": 5.14, "highest_plasma_frequency_eV": 7.0, "resistivity_times_mean_free_path_along_best_axis_1e-16_ohm_m2": 5.19, "resistivity_times_mean_free_path_along_worst_axis_1e-16_ohm_m2": 11.1, "spin_polarisation_of_current_percent": 16}, "ground_state": {"method": "r²SCAN", "program": "dft", "energy_above_hull_meV_per_atom": 60, "magnetic_order": "ferromagnetic"}, "notes_on_the_results": {"notes": ["The plasma frequency is 7.00 eV in the ab plane and 5.14 along c, with a root mean square of 6.44.", "The resistivity times λ is 5.19 × 10⁻¹⁶ Ω m² in the ab plane and 11.1 along c, with a harmonic mean of 6.31.", "The mean plasma frequency is 4.91 eV for the majority spin and 4.16 eV for the minority spin, which add in squares. In these sums the two spins have 0.22 and 0.74 states per eV and atom, with root-mean-square velocities of 7.31 and 3.39 × 10⁵ m/s. With one relaxation time, the current's spin polarisation is 16%, in favour of the majority spin.", "The remaining notes are on the crystal's structure and ground state.", "The ground state leaves out spin–orbit coupling, which is strong on Rh, and can change or remove the moments, and with them the order and any gap."]}, "run_times": {"this_property": ["r²SCAN single point with band energies, 9 runs (7 atoms, 968 k-points, spin-polarised): from 12 s (bands at 92 k-points) to 27 s (bands at 473 k-points) on 16 vCPUs (AMD EPYC), summing to 2.9 min.", "BoltzTraP2, band interpolation and Boltzmann transport, 4 runs (7 atoms): from 24 s (25 bands, 218 irreducible k-points) to 49 s (26 bands, 1,419 irreducible k-points) on 4 vCPUs (AMD EPYC), summing to 2.4 min.", "Together these used 56 vCPU-minutes."]}}